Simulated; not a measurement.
{"conductor": "Cu (fcc)", "boundary": "Σ13 (431)[-111] symmetric tilt boundary", "disorientation_deg": 27.8, "guest": "F", "series": ["The resistance that guests add to the Σ13 (431)[-111] symmetric tilt boundary of Cu (fcc)", "The resistance that F adds to conductors' grain boundaries"], "method": "Landauer transmission at zero bias between two semi-infinite perfect crystals, from plane-wave PAW DFT in our DFT code, in r²SCAN, PBEsol and LAK (the meta-GGA of Lebeda, Aschebrock and Kümmel), all on one structure. The junction's potential comes from a slab of 138 atoms, with about 15 Å or more of each crystal, k-points that span 38 Å or more, a Gaussian smearing of 0.1 eV and no search for lower electronic states. Each crystal's potential comes from a bulk run of its own. The plane waves fade out smoothly around 570 eV in r²SCAN, 510 eV in PBEsol and 570 eV in LAK. The conductance per area, G, is averaged over the electrons' energies at 300 K, with the atoms at rest, and is summed over 532 inequivalent k-points in r²SCAN, which the program refined. With G₁ and G₂ the perfect crystals' ballistic conductances, the specific resistance is 1/G − (1/G₁ + 1/G₂)/2, a formula that takes the arriving electrons' directions to be randomised. 1 fΩ m² is 10⁻¹⁵ Ω m². Those sizes and methods are of the cell with 3.07 guests per nm². The clean boundary has the same cutoffs, in its own repeat.", "structure_found_by": "The clean boundary is flat, ordered and at 0 K. 692 trials on interatomic potentials, ranked by the learned potential PET-MAD, proposed its forms. r²SCAN relaxed the best in a periodic bicrystal, whose boundaries are about 12 Å apart, and this is the lowest that ended soundly, or the simplest that ties with it. It was then set between two perfect crystals at r²SCAN's lattice, which were held at the offset of that bicrystal's grains, and r²SCAN relaxed the 19 Å between them again, in a slab with about 7 Å or more of each. At 1.02 guests per nm², a learned potential proposed the guest's sites, r²SCAN relaxed 8 of them, and the lowest sound one was taken. Each denser cell starts from that site in a smaller repeat, with no new search, so it needn't be the lowest form at its coverage, and whether it would form wasn't calculated. Every cell was relaxed as a bicrystal with guests at one of its two boundaries, whose grains could part and slide, and then between perfect crystals as the clean one was. The guests are an ordered array, and not a random one. The dilute guest had no moment over 0.1 μB, so no cell has spin.", "tests": "On 15 ordered grain boundaries in 11 conductors, 25 Å of each crystal in the slab changed the resistance by at most 0.5%. Relaxing a region about 10 Å thicker around each of those boundaries changed its resistance by at most 2%. As a second code, SIESTA with TBtrans repeated 200 of our smaller ordered boundaries in PBEsol, on the same structures and by the same formula. Of those, 95 had a guest, and 183 were drawn at random. It gave no result on 2 more. Our DFT code's whole resistance differed from SIESTA's by a median 1.3%, and by at most 20%. In seven null tests, in which the guest was the host's own atom in a shaken supercell, the resistance came within 1.5% of the clean boundary's, and our margin for a real change is twice that. Without the refined run, what the guests add in the main method moved by a median 0.2% of the clean boundary's resistance, and by at most 3%, in 51 cells of 19 cases. A null test at copper's coherent twin was then 3.6% off, so without that run the margin is 7% at a boundary that reflects under a tenth.", "lab_check": "We found no usable measurement of what a known amount of an impurity adds to a boundary's resistance. On elemental metals' clean boundaries this method missed its lab check, as in earlier studies, since real polycrystals resisted up to several times as much.", "the_dilute_site": {"about": "In r²SCAN, PBEsol and RPBE, on r²SCAN's structures, scaled to each method's lattice, at a fixed length and at 0 K. A negative energy favours the boundary over the guest's lowest site in the bulk. In 20 tests, twice the area moved such an energy by about 0.04 eV on average (3 to 6% of the mean size), and by 0.2 eV at most. The lab check above isn't of these energies.", "sort": "in place of Cu", "distance_from_the_boundary's_plane_A": 0.0, "segregation_energy_eV": {"r²SCAN": -1.35, "PBEsol": -1.27, "RPBE": -1.13}}, "by_coverage": [{"guests_per_nm2": 1.02, "guests'_spacing_along_their_rows_and_between_those_A": [9.8, 10.0], "doubts": ["Some of these results are doubtful; see the notes after them."], "results": {"r²SCAN": {"specific_resistance_fOhm_m2": 0.232, "conductance_per_fOhm_m2": 0.9125, "perfect_crystal's_ballistic_conductance_per_fOhm_m2": 1.16, "percent_of_channels_reflected": 21.1, "program's_estimate_of_the_k_sum's_error_in_the_conductance_percent": 0.5}, "PBEsol": {"specific_resistance_fOhm_m2": 0.228, "conductance_per_fOhm_m2": 0.9158, "perfect_crystal's_ballistic_conductance_per_fOhm_m2": 1.16, "percent_of_channels_reflected": 20.9, "program's_estimate_of_the_k_sum's_error_in_the_conductance_percent": 0.5}, "LAK": {"specific_resistance_fOhm_m2": 0.238, "conductance_per_fOhm_m2": 0.9062, "perfect_crystal's_ballistic_conductance_per_fOhm_m2": 1.15, "percent_of_channels_reflected": 21.5, "program's_estimate_of_the_k_sum's_error_in_the_conductance_percent": 0.5}}, "clean_boundary's_specific_resistance_fOhm_m2": {"r²SCAN": 0.141, "PBEsol": 0.141, "LAK": 0.146}, "added_resistance_fOhm_m2": {"r²SCAN": 0.09, "PBEsol": 0.088, "LAK": 0.091}, "added_as_percent_of_the_clean": {"r²SCAN": 64, "PBEsol": 62, "LAK": 62}, "agreement": "All 3 methods with a value have it raise the resistance, by 62% to 64%.", "in_r²SCAN": {"guest's_neighbours_within_1.25_times_its_shortest_bonds_A": {"Cu": [2.05, 2.12, 2.14, 2.14, 2.55]}, "widening_over_the_clean_boundary_A": -0.02, "grains'_slide_from_the_start_A": 0.0, "largest_change_in_a_distance_under_3.5_A_from_the_start_A": 0.02, "guest's_Bader_charge_e": -0.78}, "notes_on_the_results": {"doubts": ["In r²SCAN and PBEsol and LAK this cell or the clean one lacks the second, refined self-consistent run, so their difference is less sure."]}}, {"guests_per_nm2": 3.07, "guests'_spacing_along_their_rows_and_between_those_A": [5.7, 5.8], "doubts": ["Some of these results are doubtful; see the notes after them."], "results": {"r²SCAN": {"specific_resistance_fOhm_m2": 0.461, "conductance_per_fOhm_m2": 0.7543, "perfect_crystal's_ballistic_conductance_per_fOhm_m2": 1.16, "percent_of_channels_reflected": 34.8, "program's_estimate_of_the_k_sum's_error_in_the_conductance_percent": 0.4}, "PBEsol": {"specific_resistance_fOhm_m2": 0.448, "conductance_per_fOhm_m2": 0.7619, "perfect_crystal's_ballistic_conductance_per_fOhm_m2": 1.16, "percent_of_channels_reflected": 34.2, "program's_estimate_of_the_k_sum's_error_in_the_conductance_percent": 0.4}, "LAK": {"specific_resistance_fOhm_m2": 0.47, "conductance_per_fOhm_m2": 0.7482, "perfect_crystal's_ballistic_conductance_per_fOhm_m2": 1.15, "percent_of_channels_reflected": 35.2, "program's_estimate_of_the_k_sum's_error_in_the_conductance_percent": 0.5}}, "clean_boundary's_specific_resistance_fOhm_m2": {"r²SCAN": 0.141, "PBEsol": 0.141, "LAK": 0.146}, "added_resistance_fOhm_m2": {"r²SCAN": 0.319, "PBEsol": 0.308, "LAK": 0.323}, "added_as_percent_of_the_clean": {"r²SCAN": 226, "PBEsol": 218, "LAK": 221}, "agreement": "All 3 methods with a value have it raise the resistance, by 218% to 226%.", "in_r²SCAN": {"guest's_neighbours_within_1.25_times_its_shortest_bonds_A": {"Cu": [2.05, 2.12, 2.14, 2.14, 2.55]}, "widening_over_the_clean_boundary_A": -0.08, "grains'_slide_from_the_start_A": 0.01, "largest_change_in_a_distance_under_3.5_A_from_the_start_A": 0.13, "guest's_Bader_charge_e": -0.78}, "notes_on_the_results": {"doubts": ["In r²SCAN and PBEsol and LAK this cell or the clean one lacks the second, refined self-consistent run, so their difference is less sure."]}}], "the_boundary": {"about": "In r²SCAN, for the clean boundary in the periodic bicrystal. A bond joins atoms within 3.05 Å. An atom is disturbed if its neighbours lie, as a root mean square, over a tenth of the shortest bond from their places in either grain.", "lattice_constants_A": [3.576, 3.576, 3.576], "energy_J_m2": 0.94, "excess_volume_A3_per_A2": 0.28, "repeat's_area_A2": 32.6, "the_boundary's_plane_is": "a mirror", "disturbed_atoms_per_nm2": 36.8, "net_bonds_missing_per_nm2": 24.5, "shortest_distances_A": {"bicrystal": {"Cu–Cu": 2.29}, "bulk": {"Cu–Cu": 2.53}}}, "structure_at_3.07_guests_per_nm2": {"guest's_place_among_the_atoms_between_counted_from_0": 27, "repeat_in_the_plane_A": [[6.1932, 0.0, 0.0], [2.0644, 5.2632, 0.0]], "lower_crystal": {"fills_the_heights_below_A": 2.942, "vectors_A": [[2.0644, 5.2632, 0.0], [-6.1932, 0.0, 0.0], [-2.0644, 1.417, 0.3506]], "atoms_A": [["Cu", 6.188, 4.546, 5.922]]}, "atoms_between_A": [["Cu", 2.056, 3.738, 3.115], ["Cu", 6.185, 5.155, 3.468], ["Cu", 2.057, 1.312, 3.812], ["Cu", 6.183, 2.728, 4.173], ["Cu", 4.117, 4.146, 4.514], ["Cu", 6.181, 0.302, 4.866], ["Cu", 4.12, 1.718, 5.226], ["Cu", 2.049, 3.137, 5.565], ["Cu", 6.176, 4.552, 5.927], ["Cu", 2.053, 0.713, 6.255], ["Cu", 6.18, 2.127, 6.635], ["Cu", 4.106, 3.543, 6.967], ["Cu", 2.042, 4.966, 7.313], ["Cu", 4.126, 1.118, 7.688], ["Cu", 2.046, 2.536, 8.014], ["Cu", 6.152, 3.933, 8.392], ["Cu", 2.038, 0.128, 8.676], ["Cu", 6.187, 1.507, 9.136], ["Cu", 4.106, 2.919, 9.443], ["Cu", 1.995, 4.355, 9.729], ["Cu", 4.079, 0.505, 10.098], ["Cu", 2.064, 1.974, 10.503], ["Cu", 6.121, 3.325, 10.871], ["Cu", 4.023, 4.797, 11.001], ["Cu", 0.463, 1.199, 12.165], ["Cu", 4.081, 2.612, 12.166], ["Cu", 1.986, 3.83, 12.167], ["F", 4.614, 0.633, 12.168], ["Cu", 4.021, 4.797, 13.333], ["Cu", 6.12, 3.324, 13.462], ["Cu", 2.063, 1.973, 13.829], ["Cu", 4.077, 0.504, 14.235], ["Cu", 1.993, 4.354, 14.605], ["Cu", 4.104, 2.918, 14.89], ["Cu", 6.186, 1.505, 15.197], ["Cu", 2.036, 0.126, 15.658], ["Cu", 6.15, 3.931, 15.941], ["Cu", 2.044, 2.534, 16.319], ["Cu", 4.123, 1.116, 16.646], ["Cu", 2.04, 4.964, 17.02], ["Cu", 4.104, 3.541, 17.366], ["Cu", 6.177, 2.125, 17.698], ["Cu", 2.05, 0.711, 18.078], ["Cu", 6.174, 4.551, 18.406], ["Cu", 2.046, 3.135, 18.769], ["Cu", 4.117, 1.716, 19.107], ["Cu", 6.178, 0.301, 19.467], ["Cu", 4.114, 4.145, 19.819], ["Cu", 6.179, 2.727, 20.161], ["Cu", 2.054, 1.311, 20.521], ["Cu", 6.181, 5.153, 20.865], ["Cu", 2.052, 3.736, 21.218]], "upper_crystal": {"fills_the_heights_above_A": 21.391, "vectors_A": [[-2.0644, -5.2632, 0.0], [6.1932, 0.0, 0.0], [2.0644, -1.417, 0.3506]], "atoms_A": [["Cu", 6.184, 4.544, 18.411]]}}, "run_times": ["r²SCAN relaxation between two leads, in our DFT code (92 atoms): 11 s on one H200.", "r²SCAN relaxation of a bicrystal and its third vector, in our DFT code, 2 runs (204 atoms): 112 to 225 s each on 32 vCPUs (AMD EPYC, Intel Xeon).", "r²SCAN relaxation between two leads, in our DFT code, 2 runs (92 to 276 atoms): 186 to 953 s each on 32 vCPUs (AMD EPYC).", "r²SCAN transmission in our DFT code (414 atoms): 753 s on one H100.", "PBEsol transmission in our DFT code (414 atoms): 651 s on one H100.", "LAK transmission in our DFT code (414 atoms): 749 s on one H100.", "r²SCAN transmission in our DFT code, 2 runs (138 atoms): 2,273 to 3,068 s each on 32 vCPUs (Intel Xeon).", "PBEsol transmission in our DFT code, 2 runs (138 atoms): 1,074 to 1,931 s each on 32 vCPUs (AMD EPYC, Intel Xeon).", "LAK transmission in our DFT code, 2 runs (138 atoms): 1,542 to 2,374 s each on 32 vCPUs (AMD EPYC).", "r²SCAN relaxation of a bicrystal and its third vector, in our DFT code, 2 runs (68 atoms): 61 to 243 s each on 16 vCPUs (AMD EPYC 9755, Intel Xeon 6975P-C)."]}